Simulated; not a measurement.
{"title": "First ligand exchange, on hydroxylated α-Al₂O₃(0001), with 15.3 bridging OH per nm²: MnCp₂ binds at O–H and loses Cp as CpH", "sort": "first ligand exchange", "process": "Steps of this sort occur in a precursor's half-cycle of atomic layer deposition. These molecules and this surface are one of many combinations that were calculated for comparison, and need not be a working process.", "equation": "O–H* + MnCp₂ → O–Mn(C₅H₅)* + CpH", "notation": "A star marks what is bound to the surface. Cp is cyclopentadienyl.", "surface": "hydroxylated α-Al₂O₃(0001), with 15.3 bridging OH per nm²", "molecules": ["MnCp₂, bis(cyclopentadienyl)manganese", "CpH, cyclopentadiene"], "series": [{"series": "on several surfaces: MnCp₂ binds at X–H and loses Cp as CpH", "what_changes": "the surface", "here": "hydroxylated α-Al₂O₃(0001), with 15.3 bridging OH per nm²"}, {"series": "on hydroxylated α-Al₂O₃(0001), with 15.3 bridging OH per nm²: M(C₅H₅)₂ binds at O–H and loses Cp as CpH", "what_changes": "the central atom M", "here": "Mn"}, {"series": "on hydroxylated α-Al₂O₃(0001), with 15.3 bridging OH per nm²: MnL₂ binds at O–H and loses L as HL", "what_changes": "the ligand L", "here": "Cp"}], "method": {"slab": "The slab was cut from the bulk crystal, with 4 Al–O₃–Al layers, of which the lowest is held. Each outer Al was replaced by three H. Its back is bare and relaxed. The cell has r²SCAN+rVV10's own lattice constants. For this record DFT relaxed all but the 35 held atoms of the slab's 154 (Al₄₉H₂₁O₈₄), in a periodic cell of 12.58 by 12.58 Å at 120° (1.37 nm²) that is 25 Å high.", "dft": "Plane-wave PAW DFT in our DFT code, with a cutoff of 540 eV (around which the plane waves fade out), the Γ point alone, Gaussian smearing of 0.01 eV and a dipole correction. Each gas is one molecule in a box, at the same cutoff. Structures were converged on r²SCAN+rVV10's own forces, to 0.03 eV/Å unless a doubt says otherwise, by our optimiser, in which a learned potential only chooses the next point. Each energy is then a single point with a search for lower electronic states, magnetic ones included. The values in HSE06-D3(BJ), rev-vdW-DF2 and RPBE are such single points on r²SCAN+rVV10's structures, and not those methods' own minima or saddles. RPBE has no dispersion term, so can put a state that dispersion binds, as it does a large adsorbed molecule, far too high.", "search": "Paths were searched with the potential PET-MAD (PET-MAD-S 1.6, learned from r²SCAN without spin), with D3(BJ) added. From 28 choices of reacting atoms it relaxed 254 poses with the bonds half made, tried to climb from 33 of them to saddles, and drove the bonds from 20 other starts, and found 30 paths, repeats included. The choices were of these sorts: at an OH bonded to two Al, with that group's own hydrogen; at an OH bonded to two Al, with the proton of a neighbour, an OH bonded to two Al; at an OH bonded to two Al, with that group's own hydrogen, from a start that also touches an OH bonded to two Al. A second learned potential made 192 further searches for saddles and relaxed 200 poses of the adsorbed gas. The path that is given began as the second potential's proposal. 5 of the lowest paths were then tried in DFT. The record gives one that runs downhill from the gas if there is one, and otherwise the lowest, preferring those without side reactions. Each saddle has a negative curvature in DFT, and was followed down on both sides. A lower path, or another reaction altogether, may exist. Any barrier between the gas and the path's start wasn't searched for in DFT.", "zero_point_terms": "They are harmonic, from the vibrations of 18 atoms at and around the reacting bonds, with all the others held. Each is for r²SCAN+rVV10's own states, and needn't suit a method whose value is between others. None is given for a value whose free molecule isn't wholly among those atoms.", "warnings": "The optimiser's points go through the program's interface for dynamics, which can warn of a trajectory's energy whenever the search jumps to an unrelated structure. A real change of electronic state at a given structure shows against its single point, and is then listed as a doubt."}, "known_errors": ["This sort of step missed our check against measurements. Against 4 measured apparent activation energies, of silanes with silica's OH and of water with Al–CH₃, with zero-point terms added, r²SCAN+rVV10 was off by 0.27 eV on average (31% of their mean size), and too low in 2. On the same structures the error was 0.26 eV (30%) in HSE06-D3(BJ), 0.28 eV (33%) in rev-vdW-DF2, 0.48 eV (56%) in RPBE. Of 5 differences over 0.3 eV between those cases, r²SCAN+rVV10 had the right sign in 3, and was off by 0.45 eV (55%) on average. One reference was measured in supercritical CO₂, and one is our slope through two measured rates. No barrier of a metal precursor, or on a nitride, was checked. As a rough test of energies, one molecule's ligand exchanges in r²SCAN+rVV10 released this share of a whole cycle's measured heat, which includes the film's condensation: 72% for Al₂O₃.", "In 97 random steps of this kind, searched with one potential, a second search with twice the tries found a path more than 0.1 eV lower, or one with no barrier, in 16, where barriers averaged 0.9 eV. Three slower ones hadn't ended, and neither search can find a mechanism that wasn't among its routes.", "On our structures, mostly of non-metals, VASP's single points repeated 133 of r²SCAN+rVV10's barriers to 0.008 eV on average (1% of their mean size), and 159 reaction energies to 0.012 eV (1%). A finer k-mesh moved such values by under 0.01 eV on average (under 1%), and by 0.17 eV at most.", "Energies are electronic ones, extrapolated to no smearing, with no zero-point, thermal or entropy terms and no spin–orbit coupling. They hold for this slab and coverage, and the slab's size wasn't varied for this case."], "doubts": ["Some of these results are doubtful; see the notes after them."], "reacting_bonds": {"site_and_mechanism": "at an OH bonded to two Al, with the proton of a neighbour, an OH bonded to two Al", "bonds_to_form": ["H151–C156", "Mn155–O114"], "bonds_to_break": ["O128–H151"], "pairs_that_the_search_drew_together": ["H135–O128"], "bonds_free_to_break_or_stay": ["Mn155–C156", "Mn155–C157", "Mn155–C158", "Mn155–C159", "Mn155–C160", "O114–H135"]}, "outcome": "One saddle was found on the path. The path's largest rise is from the adsorbed complex to the products apart.", "values": [{"quantity": "barrier, for a later part of the step", "definition": "The energy of the saddle less that of the adsorbed complex. The path itself starts 0.32 eV above the latter, and no barrier between those two was calculated.", "eV": null}, {"quantity": "saddle's energy from the gas, for a later part of the step", "definition": "The energy of the saddle less that of the reactants apart. It's negative where the saddle lies below the gas's level.", "eV": {"r²SCAN+rVV10": -0.16, "HSE06-D3(BJ)": -0.45, "rev-vdW-DF2": -0.07, "RPBE": 1.32}, "agreement": "The slab's 3 methods with dispersion agree on the sign, and span 0.38 eV, or 238% of r²SCAN+rVV10's value. RPBE, without dispersion, has the opposite sign to r²SCAN+rVV10."}, {"quantity": "reverse barrier, for a part of the step", "definition": "The energy of the saddle less that of the path's end.", "eV": {"r²SCAN+rVV10": 0.11, "HSE06-D3(BJ)": 0.17, "rev-vdW-DF2": 0.14, "RPBE": 0.31}, "agreement": "The slab's 3 methods with dispersion span 0.06 eV, or 55% of r²SCAN+rVV10's value.", "zero_point_term_to_add_eV": {"r²SCAN+rVV10": -0.09}}, {"quantity": "largest rise", "definition": "Each method's own largest rise from one state to a later one, between the reactants and the products, among the states that it calculated. In r²SCAN+rVV10 it's from the adsorbed complex to the products apart.", "eV": null}, {"quantity": "adsorption energy", "definition": "The energy of the adsorbed complex less that of the reactants apart. It's negative where the gas binds, before it reacts. Only places near the reacting sites were searched.", "eV": null}, {"quantity": "reaction energy", "definition": "The energy of the products apart less that of the reactants apart. It's negative where the step releases energy. The surface after was relaxed from this path's end, and may not be in its lowest form.", "eV": {"r²SCAN+rVV10": 0.36, "HSE06-D3(BJ)": 0.09, "rev-vdW-DF2": 0.38, "RPBE": 0.89}, "agreement": "The slab's 3 methods with dispersion agree on the sign, and span 0.29 eV, or 81% of r²SCAN+rVV10's value. RPBE, without dispersion, has the same sign as r²SCAN+rVV10."}, {"quantity": "reaction energy to the lowest product found", "definition": "The same equation's energy, to the lowest product of a separate search over sites and conformers, which a learned potential proposed and DFT relaxed. No path to that product was calculated. This case's series take this value. Its route or site, before it relaxed: at an OH bonded to two Al, with that group's own hydrogen, from a start that also touches an OH bonded to two Al. In it O114 is bonded to H135, Al110 and Al100; O121 is bonded to Al107, Al100 and Mn155; Mn155 is bonded to O121, O128, C159, C158 and C160.", "eV": {"r²SCAN+rVV10": -0.7, "HSE06-D3(BJ)": -0.96, "rev-vdW-DF2": -0.64, "RPBE": -0.2}, "agreement": "The slab's 3 methods with dispersion agree on the sign, and span 0.32 eV, or 46% of r²SCAN+rVV10's value. RPBE, without dispersion, has the same sign as r²SCAN+rVV10."}, {"quantity": "reaction energy before anything leaves", "definition": "The energy of the path's end less that of the reactants apart.", "eV": {"r²SCAN+rVV10": -0.28, "HSE06-D3(BJ)": -0.62, "rev-vdW-DF2": -0.21, "RPBE": 1.01}, "agreement": "The slab's 3 methods with dispersion agree on the sign, and span 0.41 eV, or 146% of r²SCAN+rVV10's value. RPBE, without dispersion, has the opposite sign to r²SCAN+rVV10."}, {"quantity": "desorption energy of what leaves", "definition": "The energy of the products apart less that of the path's end. It includes the surface's relaxation afterwards, and no barrier to it was searched for.", "eV": {"r²SCAN+rVV10": 0.64, "HSE06-D3(BJ)": 0.72, "rev-vdW-DF2": 0.59, "RPBE": -0.12}, "agreement": "The slab's 3 methods with dispersion agree on the sign, and span 0.13 eV, or 20% of r²SCAN+rVV10's value. RPBE, without dispersion, has the opposite sign to r²SCAN+rVV10.", "zero_point_term_to_add_eV": {"r²SCAN+rVV10": -0.04}}], "notes": ["No rate is given, since the barrier or the vibrations that were calculated don't support one.", "HSE06-D3(BJ)'s values are less sure, since the program warned of the arriving gas, the saddle, the path's end and the surface after the step (dispersion reference change)."], "states": {"about": "All of these are r²SCAN+rVV10's, unless a key names another method. An atom's number is its place in the cell, and a bonded neighbour is any atom within about 1.3 times the sum of the covalent radii, which at a saddle can be a mere contact. Energies count from the surface before the step, with any arriving gas far away. An imaginary wavenumber is from DFT's curvature along a direction that the optimiser's model gave, so its size is a lower limit. Stiff vibrations are the harmonic ones above 1300 cm⁻¹, of the atoms around the reacting bonds alone. Atoms' moments are Hirshfeld's. A slab's gap and edges are those of the whole thin slab at its k-points, surface states and underside included, so they aren't the material's own. Where a molecule has no bound empty level, its LUMO is a state of its box. The dipole is the whole cell's, and is positive where its positive end is on top.", "in_order": [{"state": "the surface before the step", "is": "a minimum", "lengths_Å": {"O128–H151": 0.97, "H135–O128": 2.27, "O114–H135": 0.96}, "stiff_vibrations_per_cm": [3615, 3837], "bonded_neighbours_Å": {"O114": "H135 0.96, Al110 1.83, Al100 1.94", "O128": "H151 0.97, Al109 1.82, Al100 1.93", "H135": "O114 0.96", "H151": "O128 0.97"}, "bader_charges_e": {"O114": -1.43, "O128": -1.5, "H135": 0.57, "H151": 0.62}, "gap_eV": {"r²SCAN+rVV10": 5.0, "HSE06-D3(BJ)": 5.69}, "band_edges_from_the_vacuum_eV": {"r²SCAN+rVV10": {"highest_filled": -5.57, "lowest_empty": -0.57}, "HSE06-D3(BJ)": {"highest_filled": -6.32, "lowest_empty": -0.63}}, "dipole_e_Å": 0.84}, {"state": "the arriving gas", "is": "a molecule of MnC₁₀H₁₀", "lengths_Å": {"Mn155–C156": 2.32, "Mn155–C157": 2.3, "Mn155–C158": 2.39, "Mn155–C159": 2.45, "Mn155–C160": 2.41}, "bonded_neighbours_Å": {"Mn155": "10 C at 2.30 to 2.45", "C156": "H161 1.08, C160 1.42, C157 1.42, Mn155 2.32", "C157": "H162 1.08, C158 1.42, C156 1.42, Mn155 2.30", "C158": "H163 1.08, C159 1.41, C157 1.42, Mn155 2.39", "C159": "H164 1.08, C160 1.41, C158 1.41, Mn155 2.45", "C160": "H165 1.08, C159 1.41, C156 1.42, Mn155 2.41"}, "bader_charges_e": {"Mn155": 1.25, "C156": -0.17, "C157": -0.18, "C158": -0.15, "C159": -0.13, "C160": -0.14}, "moments_muB": {"molecule": 5.0, "Mn155": 4.43}, "homo_lumo_gap_eV": {"r²SCAN+rVV10": 1.85, "HSE06-D3(BJ)": 3.33}}, {"state": "the adsorbed complex", "is": "a minimum off the path, the lowest that was found with the gas whole, which may lie at another site", "energy_eV": -1.12, "lengths_Å": {"Mn155–C156": 2.11, "Mn155–C157": 2.17, "Mn155–C158": 2.15, "Mn155–C159": 2.08, "Mn155–C160": 2.05, "H163–O128": 2.25, "H162–O132": 2.39}, "bonded_neighbours_Å": {"O128": "H151 0.97, Al109 1.82, Al100 1.93", "O132": "H148 0.97, Al106 1.82, Al104 1.93", "Mn155": "10 C at 2.05 to 2.17", "C156": "H161 1.08, C157 1.42, C160 1.43, Mn155 2.11", "C157": "H162 1.08, C158 1.42, C156 1.42, Mn155 2.17", "C158": "H163 1.08, C157 1.42, C159 1.42, Mn155 2.15", "C159": "H164 1.08, C158 1.42, C160 1.43, Mn155 2.08", "C160": "H165 1.08, C156 1.43, C159 1.43, Mn155 2.05", "H162": "C157 1.08", "H163": "C158 1.08"}, "bader_charges_e": {"O128": -1.5, "O132": -1.5, "Mn155": 0.96, "C156": -0.14, "C157": -0.15, "C158": -0.17, "C159": -0.15, "C160": -0.14, "H162": 0.07, "H163": 0.1, "sum over the atoms from the gas": 0.0}, "moments_muB": {"cell": 1.0, "Mn155": 0.97}, "gap_eV": {"r²SCAN+rVV10": 1.11, "HSE06-D3(BJ)": 3.28}, "dipole_e_Å": 0.72}, {"state": "the path's start", "is": "a minimum", "energy_eV": -0.8, "lengths_Å": {"H151–C156": 2.04, "Mn155–O114": 2.14, "O128–H151": 0.98, "H135–O128": 2.13, "Mn155–C156": 3.8, "Mn155–C157": 3.78, "Mn155–C158": 5.13, "Mn155–C159": 5.82, "Mn155–C160": 5.16, "O114–H135": 0.98}, "other_bonds_since_the_reactants": "O122–Mn155 and O129–Mn155 formed"}, {"state": "the saddle", "is": "a saddle", "energy_eV": -0.16, "lengths_Å": {"H151–C156": 1.28, "Mn155–O114": 2.08, "O128–H151": 1.42, "H135–O128": 1.78, "Mn155–C156": 4.43, "Mn155–C157": 4.2, "Mn155–C158": 5.5, "Mn155–C159": 6.39, "Mn155–C160": 5.89, "O114–H135": 0.98}, "angles_deg": {"O128–H151–C156": 176, "Mn155–C156–H151": 72, "C156–Mn155–O114": 55, "C157–Mn155–O114": 60, "C158–Mn155–O114": 59, "C159–Mn155–O114": 55, "C160–Mn155–O114": 54, "H135–O114–Mn155": 108}, "imaginary_wavenumber_per_cm": 594, "bonded_neighbours_Å": {"O114": "H135 0.98, Al110 1.87, Al100 2.20, Mn155 2.08", "O128": "Al109 1.78, Al100 1.85", "H135": "O114 0.98", "H151": "C156 1.28", "Mn155": "O114 2.08, O129 2.13, O122 2.20, C166 2.26, C170 2.34, C167 2.42", "C156": "H161 1.09, H151 1.28, C160 1.46, C157 1.46", "C157": "H162 1.08, C158 1.37, C156 1.46", "C158": "H163 1.08, C157 1.37, C159 1.44", "C159": "H164 1.08, C160 1.37, C158 1.44", "C160": "H165 1.08, C159 1.37, C156 1.46"}, "bader_charges_e": {"O114": -1.46, "O128": -1.55, "H135": 0.62, "H151": 0.36, "Mn155": 1.41, "C156": -0.17, "C157": -0.11, "C158": -0.06, "C159": -0.08, "C160": -0.07}, "moments_muB": {"cell": 5.0, "Mn155": 4.48}, "gap_eV": {"r²SCAN+rVV10": 2.83, "HSE06-D3(BJ)": 4.43}, "dipole_e_Å": 0.08, "other_bonds_since_the_reactants": "O122–Mn155 and O129–Mn155 formed"}, {"state": "the path's end", "is": "a minimum", "energy_eV": -0.28, "lengths_Å": {"H151–C156": 1.12, "Mn155–O114": 2.04, "O128–H151": 2.05, "H135–O128": 1.58, "Mn155–C156": 4.85, "Mn155–C157": 4.52, "Mn155–C158": 5.74, "Mn155–C159": 6.7, "Mn155–C160": 6.29, "O114–H135": 1.02}, "bonded_neighbours_Å": {"O114": "H135 1.02, Al110 1.87, Al100 2.19, Mn155 2.04", "O128": "Al109 1.76, Al100 1.83", "H135": "O114 1.02", "H151": "C156 1.12", "Mn155": "O114 2.04, O129 2.14, O122 2.22, C166 2.26, C170 2.35, C167 2.43", "C156": "H161 1.10, H151 1.12, C160 1.49, C157 1.49", "C157": "H162 1.08, C158 1.35, C156 1.49", "C158": "H163 1.08, C157 1.35, C159 1.46", "C159": "H164 1.08, C160 1.35, C158 1.46", "C160": "H165 1.08, C159 1.35, C156 1.49"}, "bader_charges_e": {"O114": -1.49, "O128": -1.62, "H135": 0.63, "H151": 0.15, "Mn155": 1.41, "C156": -0.04, "C157": -0.07, "C158": -0.03, "C159": -0.05, "C160": -0.07}, "moments_muB": {"cell": 5.0, "Mn155": 4.48}, "gap_eV": {"r²SCAN+rVV10": 2.86, "HSE06-D3(BJ)": 4.1}, "dipole_e_Å": 0.37, "other_bonds_since_the_reactants": "O122–Mn155 and O129–Mn155 formed"}, {"state": "the surface after the step", "is": "a minimum", "lengths_Å": {"Mn155–O114": 2.04, "H135–O128": 1.5, "O114–H135": 1.04}, "stiff_vibrations_per_cm": [2435], "bonded_neighbours_Å": {"O114": "H135 1.04, Al110 1.86, Al100 2.18, Mn155 2.04", "O128": "Al109 1.75, Al100 1.83", "H135": "O114 1.04", "Mn155": "O114 2.04, O129 2.14, O122 2.22, C166 2.25, C170 2.35, C167 2.44"}, "bader_charges_e": {"O114": -1.5, "O128": -1.63, "H135": 0.63, "Mn155": 1.41}, "moments_muB": {"cell": 5.0, "Mn155": 4.49}, "gap_eV": {"r²SCAN+rVV10": 2.88, "HSE06-D3(BJ)": 4.41}, "band_edges_from_the_vacuum_eV": {"r²SCAN+rVV10": {"highest_filled": -4.66, "lowest_empty": -1.78}, "HSE06-D3(BJ)": {"highest_filled": -5.44, "lowest_empty": -1.03}}, "dipole_e_Å": 0.38, "other_bonds_since_the_reactants": "O122–Mn155 and O129–Mn155 formed"}, {"state": "the leaving gas", "is": "a molecule of C₅H₆", "lengths_Å": {"H151–C156": 1.1}, "bonded_neighbours_Å": {"H151": "C156 1.10", "C156": "H161 1.10, H151 1.10, C160 1.50, C157 1.50", "C157": "H162 1.08, C158 1.35, C156 1.50", "C158": "H163 1.08, C157 1.35, C159 1.46", "C159": "H164 1.08, C160 1.35, C158 1.46", "C160": "H165 1.08, C159 1.35, C156 1.50"}, "bader_charges_e": {"H151": 0.03, "C156": 0.02, "C157": -0.05, "C158": -0.04, "C159": -0.04, "C160": -0.05}, "homo_lumo_gap_eV": {"r²SCAN+rVV10": 4.15, "HSE06-D3(BJ)": 5.0}}]}, "structures": {"about": "Positions in Å of the reacting groups and the atoms that hold them, with the vacuum along +z. The slab is periodic in its plane, so two bonded atoms may be printed a cell apart. The minima and saddles are r²SCAN+rVV10's.", "the path's start": "Al100 1.78 5.13 11.35; Al109 3.58 3.12 11.70; Al110 2.75 7.75 11.70; O114 1.59 6.76 12.79; O122 -0.29 9.00 12.73; O128 3.18 4.68 12.52; O129 2.30 9.30 12.63; H135 2.02 6.20 13.46; H151 3.15 4.65 13.49; Mn155 1.21 8.34 14.19; C156 2.91 5.18 15.45; C157 1.54 4.80 15.46; C158 1.49 3.39 15.49; C159 2.81 2.90 15.51; C160 3.69 4.00 15.49; H161 3.30 6.19 15.51; H162 0.69 5.46 15.52; H163 0.59 2.79 15.54; H164 3.11 1.86 15.63; H165 4.77 3.97 15.58; C166 1.32 8.30 16.42; C167 2.13 9.44 16.14; C168 1.27 10.48 15.71; C169 -0.06 9.99 15.71; C170 -0.03 8.64 16.14; H171 1.67 7.36 16.84; H172 3.20 9.50 16.26; H173 1.58 11.49 15.46; H174 -0.94 10.55 15.44; H175 -0.89 8.00 16.30", "the saddle": "Al100 1.79 5.11 11.36; Al109 3.56 3.20 11.76; Al110 2.75 7.76 11.68; O114 1.64 6.76 12.81; O122 -0.29 8.99 12.73; O128 3.11 4.71 12.59; O129 2.30 9.30 12.63; H135 2.24 6.11 13.25; H151 3.00 4.46 13.97; Mn155 1.23 8.28 14.16; C156 2.91 4.33 15.24; C157 1.47 4.31 15.50; C158 1.08 3.02 15.76; C159 2.25 2.18 15.78; C160 3.35 2.97 15.53; H161 3.52 5.17 15.57; H162 0.82 5.18 15.45; H163 0.07 2.68 15.92; H164 2.25 1.12 15.98; H165 4.38 2.63 15.53; C166 1.42 8.14 16.41; C167 2.16 9.33 16.15; C168 1.24 10.34 15.77; C169 -0.06 9.79 15.79; C170 0.04 8.43 16.17; H171 1.82 7.21 16.79; H172 3.23 9.44 16.25; H173 1.50 11.37 15.55; H174 -0.98 10.31 15.56; H175 -0.78 7.74 16.33", "the path's end": "Al100 1.79 5.11 11.34; Al109 3.55 3.25 11.80; Al110 2.74 7.75 11.68; O114 1.67 6.72 12.81; O122 -0.29 8.98 12.73; O128 3.08 4.75 12.59; O129 2.30 9.29 12.64; H135 2.30 6.00 13.14; H151 3.13 4.23 14.56; Mn155 1.23 8.21 14.15; C156 2.84 3.87 15.58; C157 1.36 3.97 15.72; C158 0.83 2.74 15.84; C159 1.91 1.76 15.84; C160 3.09 2.40 15.71; H161 3.40 4.48 16.29; H162 0.81 4.91 15.69; H163 -0.22 2.49 15.92; H164 1.77 0.69 15.95; H165 4.07 1.95 15.70; C166 1.42 8.05 16.40; C167 2.14 9.25 16.16; C168 1.21 10.25 15.80; C169 -0.09 9.68 15.80; C170 0.04 8.32 16.17; H171 1.83 7.12 16.76; H172 3.21 9.37 16.25; H173 1.45 11.28 15.58; H174 -1.01 10.19 15.57; H175 -0.78 7.62 16.30"}, "notes_on_the_results": {"doubts": ["At the path's start Mn155–C156, Mn155–C157, Mn155–C158, Mn155–C159 and Mn155–C160 parted already. No saddle was located for that, and one may lie higher.", "The program warned of the lowest product in HSE06-D3(BJ) (dispersion reference change).", "The total spin changes between the reactants apart and the adsorbed complex. The crossing between the spin states wasn't calculated, and may lie higher or slow the step.", "This path's product lies 1.1 eV above the lowest that was found in r²SCAN+rVV10, so the rise to it is this path's alone, and the step's may be far lower."]}, "run_times": ["search for the step's paths with the learned potential PET-MAD and D3(BJ) (175 atoms): 14,196 s on 16 vCPUs (AMD EPYC).", "first guesses at the step's saddles with the learned potential PET-MAD and D3(BJ) (175 atoms): 945 s on 16 vCPUs (AMD EPYC).", "searches for saddles and their ends with a learned potential, and not DFT, 3 runs (175 atoms): 41 to 292 s each on one shared H100.", "turning groups about their bonds, with no energies: 3 s on 4 vCPUs (AMD EPYC).", "relaxations with a learned potential, and not DFT, 2 runs (164 to 175 atoms): 22 to 50 s each on one shared H100.", "checks of the proposed structures with the learned potential PET-MAD and D3(BJ), 2 runs (175 atoms): 117 to 824 s each on 8 vCPUs (AMD EPYC, Intel Xeon).", "r²SCAN+rVV10 relaxation in our DFT code, with the learned potential PET-MAD choosing the steps, 11 runs (154 to 175 atoms): 34 to 2,034 s each on 16 vCPUs (AMD EPYC, Intel Xeon).", "r²SCAN+rVV10 single point in our DFT code, with a search for lower electronic states, 14 runs (154 to 175 atoms): 48 to 442 s each on 16 vCPUs (AMD EPYC, Intel Xeon, Intel Xeon 6975P-C).", "r²SCAN+rVV10 relaxation of a molecule in our DFT code, with the learned potential PET-MAD choosing the steps (21 atoms): 419 s on 16 vCPUs (AMD EPYC).", "r²SCAN+rVV10 single point of a molecule in our DFT code, with a search for lower electronic states (21 atoms): 56 s on 16 vCPUs (AMD EPYC).", "r²SCAN+rVV10 search for saddles and their ends in our DFT code, with the learned potential PET-MAD choosing the steps (175 atoms): 3,975 s on 16 vCPUs (AMD EPYC).", "search for the lowest product with the learned potential PET-MAD and D3(BJ) (175 atoms): 945 s on 16 vCPUs (AMD EPYC).", "r²SCAN+rVV10 relaxation of a molecule in our DFT code, with the learned potential PET-MAD choosing the steps, 2 runs (11 atoms): 18 to 45 s each on 8 vCPUs (AMD EPYC, Intel Xeon).", "r²SCAN+rVV10 single point of a molecule in our DFT code, with a search for lower electronic states, 2 runs (11 atoms): 28 to 45 s each on 8 vCPUs (AMD EPYC).", "rev-vdW-DF2 single point in our DFT code, with a search for lower electronic states, 2 runs (154 to 164 atoms): 30 to 80 s each on 16 vCPUs (AMD EPYC).", "RPBE single point in our DFT code, with a search for lower electronic states, 2 runs (154 to 164 atoms): 27 to 94 s each on 16 vCPUs (AMD EPYC, Intel Xeon).", "HSE06-D3(BJ) single point in our DFT code, with a search for lower electronic states, 2 runs (154 to 164 atoms): 18 to 21 s each on one H100.", "ωB97M-V single point in our DFT code, with a search for lower electronic states (164 atoms): 35 s on one H100.", "rev-vdW-DF2 single point of a molecule in our DFT code, with a search for lower electronic states (21 atoms): 38 s on 16 vCPUs (AMD EPYC).", "RPBE single point of a molecule in our DFT code, with a search for lower electronic states (21 atoms): 91 s on 16 vCPUs (Intel Xeon).", "HSE06-D3(BJ) single point of a molecule in our DFT code, with a search for lower electronic states (21 atoms): 12 s on one H100.", "rev-vdW-DF2 single point of a molecule in our DFT code, with a search for lower electronic states (11 atoms): 27 s on 8 vCPUs (Intel Xeon).", "RPBE single point of a molecule in our DFT code, with a search for lower electronic states (11 atoms): 16 s on 8 vCPUs (Intel Xeon).", "HSE06-D3(BJ) single point of a molecule in our DFT code, with a search for lower electronic states (11 atoms): 34 s on 8 vCPUs (Intel Xeon).", "rev-vdW-DF2 single points on 4 structures in our DFT code, with a search for lower electronic states (175 atoms): 692 s on 16 vCPUs (Intel Xeon).", "RPBE single points on 4 structures in our DFT code, with a search for lower electronic states (175 atoms): 273 s on 16 vCPUs (AMD EPYC).", "HSE06-D3(BJ) single points on 4 structures in our DFT code, with a search for lower electronic states (175 atoms): 82 s on one H100.", "r²SCAN+rVV10 force constants by finite differences in our DFT code, 6 runs (21 to 175 atoms): 297 to 3,219 s each on 16 vCPUs (AMD EPYC, Intel Xeon).", "r²SCAN+rVV10 force constants by finite differences in our DFT code (11 atoms): 394 s on 8 vCPUs (Intel Xeon)."]}